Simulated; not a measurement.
{"formula": "BaPd2S4", "space_group": "P2_1/m", "property": "point defect", "of": {"defect": "Pd vacancy", "site": ["Pd", "2e", 0.517, 0.25, 0.0109]}, "method": {"name": "HSE06 supercell at one k-point, with the atoms held where r²SCAN left them after a search in PBEsol, and corrected for its size", "program": "VASP 6.6.1, with our DFT code for the band gap and the permittivities, and pydefect 0.10.1 for the correction", "known_error": "This sort of defect wasn't checked systematically, but donors' levels deeper than 0.1 eV were 0.3 eV from measured ones on average, and anion vacancies' 0.5 eV."}, "caution": "Some of these results are doubtful; see the notes after them.", "structure": {"cell": {"a": 6.753, "b": 6.82, "c": 7.269, "beta": 110.05}, "sites": [["Ba", "2e", 0.285, 0.25, 0.4945], ["Pd", "2a", 0, 0, 0], ["Pd", "2e", 0.517, 0.25, 0.0109], ["S", "2e", 0.0263, 0.25, 0.7876], ["S", "2e", 0.7964, 0.25, 0.5094], ["S", "4f", 0.3675, 0.0046, 0.1443]], "relaxed_in": "r²SCAN", "starting_structure": "a calculated one from the Materials Project"}, "values": {"host_band_gap_eV": 1.78, "stable_charges": null, "transition_levels": [{"charges": "+2/+1", "above_valence_band_eV": 0.41, "below_conduction_band_eV": 1.37}, {"charges": "+1/-1", "above_valence_band_eV": null, "below_conduction_band_eV": null}, {"charges": "-1/-2", "above_valence_band_eV": 1.26, "below_conduction_band_eV": 0.52}]}, "ground_state": {"method": "r²SCAN", "program": "our DFT code", "energy_above_hull_meV_per_atom": 0, "magnetic_order": "none"}, "notes_on_the_results": {"notes": ["Charges from +2 to −2 were calculated, in a supercell of 56 atoms whose images lie 10.5 Å apart. There, at one mean-value k-point, away from Γ, VASP relaxed 17 defect structures with PBEsol, and then, with r²SCAN, the best at each charge that the defect held. A relaxation stops, often at its first step in the second functional, once it is predicted to gain under 4 meV more in the first or 8 meV in the second, and that gain is counted. One that runs out of steps may have up to 50 meV left. The size correction (after Kumagai and Oba) uses a static permittivity of 12.5 to 15.5 by axis. Of two sites it is on the one that is lowest at a charge of 0, by 0.21 eV in PBEsol. Its other charges were started only there, and on another site its levels may differ.", "VASP then ran HSE06 on five of the defect's structures and on the perfect cell, with the atoms held. Those are the states that were stable in r²SCAN or might become so, and the hybrid hasn't tested any other charge. The valence-band top is the perfect cell's highest level, moved by r²SCAN's step from its k-point to the true top, and the gap of 1.8 eV is HSE06's by our DFT code.", "At a charge of 0 it was run only without spin, between two states that have spin. So a lower state there may have been missed, and the level that skips it isn't settled.", "As the Fermi level rises through the gap, the defect's charge seems to go from +2 to +1, then −1, then −2. (+2/+1) lies 0.41 eV above the valence-band top and 1.37 eV below the conduction-band bottom. (+1/−1) isn't settled, and came out 0.61 eV above the valence-band top and 1.17 eV below the conduction-band bottom. It takes more than one electron at once, but there the charge 0 lies 0.07 eV higher, so near that a negative U isn't shown. (−1/−2) lies 1.26 eV above the valence-band top and 0.52 eV below the conduction-band bottom.", "Counting from the valence-band top, the study from r²SCAN's energies, in the same gap, has (+2/+1) at 0.31 eV; (+1/0) at 0.45 eV; (0/−1) at 0.89 eV; (−1/−2) at 1.44 eV.", "At a charge of −1, with one unpaired electron and 68% of the atoms' spin on two S, its 4 nearest S (at first 2.34 Å away) move about 0.05 Å outwards. At a charge of +1, with one unpaired electron and 60% of the atoms' spin on one S and one Pd, its 4 nearest S (at first 2.34 Å away) move by up to 0.2 Å outwards and 0.6 Å inwards, and two S have formed a bond of 2.16 Å. At a charge of −2, its 4 nearest S (at first 2.34 Å away) move about 0.1 Å outwards. At a charge of +2, its 4 nearest S (at first 2.34 Å away) move by 0.3 to 0.5 Å inwards, and 4 atoms have between them formed 2 S–S bonds of 2.18 Å.", "The study in r²SCAN has these doubts, which the hybrid hasn't tested. Two or more of the vacancy's holes can bond the anions around it in many ways, and the search began from few of those. In our tests on cations' vacancies a wider one lowered some states by over 1 eV, and changed the stable charges of 25 of 38, mostly by adding a positive one low in the gap. So at the charges that hold that many holes the energy may be too high, and a stable charge or a level may be missing or wrong. A separate search, for the crystal's doping limits, found this defect lower, with a formation energy at the valence-band top of 0.43 eV at a charge of +2, though perhaps on another site. So a stable charge or a level may be missing or wrong here.", "In r²SCAN another spin lay about as low at a charge of 0. The hybrid wasn't run with that spin, so such a charge may be more stable than it seems here.", "The remaining notes are on the crystal's structure and ground state.", "At its size, the gap in r²SCAN is typically 20 to 40% too narrow, by our tests, and can be under half the real one."]}, "run_times": {"this_property": ["Our DFT code, r²SCAN single point (14 atoms, 36 k-points): 8 s on 4 vCPUs (AMD EPYC).", "Our DFT code, HSE06 single point with band energies (14 atoms, 48 k-points, bands at 3 k-points): 3.5 min on 16 vCPUs (AMD EPYC).", "Our DFT code, r²SCAN single point with band energies (14 atoms, 72 k-points, bands at 4 k-points): 13 s on 4 vCPUs (AMD EPYC).", "Our DFT code, r²SCAN DFPT Γ-point phonons, permittivity and Born charges with their ground state (14 atoms, 72 k-points, further k-points of its own for the field's response): 58 s on 16 vCPUs (AMD EPYC).", "pydefect, finite-size charge corrections, 20 runs: 2 s each on 4 vCPUs, summing to 40 s.", "Its runs, timed or not, include those on the perfect crystal, and the semilocal search for the defect's structures."]}}